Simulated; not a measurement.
{"formula": "Na2BiAsTe4", "space_group": "P2/m", "property": "refractive index and optical absorption", "method": {"name": "r²SCAN+rVV10 by independent particles, moved to HSE06's gap, without excitons, local fields, phonons or spin–orbit coupling", "program": "dft", "known_error": "In our tests on 54 crystals with direct gaps over 1.2 eV, it missed the refractive index measured below the gap by 3% on average, while Abbe numbers were about a quarter too high, and absorption near the edge was often only half the measured."}, "notes": ["If p, d or f levels of Bi and Te form a band edge, spin–orbit coupling mixes them, which can shrink the spread between polarisations.", "The onsets share the error of HSE06's gap. In our tests on 56 compounds of Tl, Pb or Bi, HSE06 without spin–orbit coupling missed the measured gap by 0.5 eV on average, and was usually too wide.", "Coordinates of k are in the reciprocal axes of the conventional cell.", "The remaining notes are on the crystal's structure and ground state.", "Without spin–orbit coupling, the gap in r²SCAN+rVV10 of a compound of Pb, Bi or Po can be far wider than the real one, as it is in PbTe and Bi₂Te₃.", "With spin–orbit coupling a gap in r²SCAN+rVV10 is usually too narrow, so it needn't be nearer the real one than the gap without."], "caution": "Some of these results are doubtful; see the notes after them.", "values": {"refractive_index_at_long_wavelengths": 3.91, "electronic_permittivity": 15.3, "refractive_index_at_589_nm": 5.33, "refractive_index_at_589_nm_by_polarisation": {"nearly perpendicular to the ab plane": 4.49, "along b": 5.76, "at 5° from a": 5.74}, "birefringence_at_long_wavelengths": 0.611, "birefringence_at_589_nm": 1.266, "abbe_number": null, "onset_of_direct_absorption_at_1_per_μm_eV": 1.55, "onset_above_band_gap_eV": 0.4, "onset_of_direct_absorption_at_10_per_μm_eV": 1.77, "direct_absorption_at_589_nm_per_μm": 26, "efficiency_of_an_ideal_solar_cell_0.5_μm_thick_by_direct_absorption_percent": 21.3}, "structure": {"cell": {"a": 7.52, "b": 4.314, "c": 7.888, "beta": 108.33}, "sites": [["Na", "1a", 0, 0, 0], ["Na", "1e", 0.5, 0.5, 0], ["Bi", "1f", 0, 0.5, 0.5], ["As", "1g", 0.5, 0, 0.5], ["Te", "2m", 0.2628, 0, 0.7333], ["Te", "2n", 0.2768, 0.5, 0.2778]], "relaxed_in": "r²SCAN+rVV10", "starting_structure": "a calculated one from the Alexandria database"}, "ground_state": {"method": "r²SCAN+rVV10", "program": "dft", "energy_above_hull_meV_per_atom": 38, "magnetic_order": "none"}, "notes_on_the_results": {"notes": ["Every transition is moved up by 0.24 eV, which makes the least direct gap 1.52 eV, as in HSE06. The band gap in HSE06 is 1.15 eV, and without phonons nothing is absorbed between the two.", "The transition across r²SCAN+rVV10's least direct gap, at the zone-boundary point k = (0, 0, 0.5), is allowed: its Kane energy 2|p|²/m is 2.67 eV, as a mean over polarisations. Another strong transition lies only 0.04 eV higher, and isn't counted.", "Some polarisation reaches 1 per μm at 1.53 eV, and at 1.67 eV all of them do, a spread of 0.14 eV. The first polarisation lies at 5° from a and the last nearly perpendicular to the ab plane, 88° apart.", "Up to 9 eV, the mean ε₂, smoothed by 0.1 eV, has peaks of 31 at 3.0 eV and 4.4 at 7.6 eV.", "Light of 589 nm lies above the direct gap, so the index there is the real part of a complex one, which we haven't tested and which can change fast with the wavelength. The mean index doesn't rise from 656 nm to 486, where it is 5.38 and 5.00, so it has no Abbe number.", "Sunlight (AM1.5G) offers 42.3 mA/cm² above the band gap of 1.15 eV, of which a film 500 nm thick on a mirror, with no reflection at its front, absorbs 27.3 by direct transitions. With only the radiative loss of a perfect absorber with that gap, a film's efficiency would be 21.3%. With so indirect a gap a real film also absorbs with a phonon's help, as silicon does, and could be far more efficient.", "Spin–orbit coupling, which is left out, narrows the least direct gap by 0.47 eV, and may move the onsets by as much. A solar cell's efficiency could be far from this one."]}, "run_times": {"this_property": ["HSE06 single point with band energies (8 atoms, 72 k-points, bands at 12 k-points): 32 s on 16 vCPUs (Intel Xeon).", "r²SCAN+rVV10 single point with independent-particle optics (8 atoms, 72 k-points, 36-point k-mesh for the optics, 99 bands, k·p interpolation between the k-points): 77 s on 4 vCPUs (Intel Xeon).", "r²SCAN+rVV10 single point with independent-particle optics (8 atoms, 72 k-points, 1 k-point for the optics, 14 empty bands): 37 s on 4 vCPUs (Intel Xeon).", "Together these used 16 vCPU-minutes."]}}